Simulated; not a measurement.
{"series": "Wet etching by H₃PO₄, with 3 further water molecules: M(OH)₃–OM(OH)₃", "what_changes": "the element M", "about": "These values are gathered from the members' own records, and the series may have further members that aren't given here. A pair of members is compared in the methods that have both. The methods disagree on it if two put it in opposite orders, each by more than any stated margin, and it's otherwise too close to tell if one is within that margin. Signs are counted likewise. A percentage is null where the mean size is within the margin. Agreement between methods doesn't show that they're right.", "quantities": [{"quantity": "the free-energy barrier at 25 °C, in kJ/mol, as the largest rise from the separate reactants, their complex or an intermediate", "methods_and_checks": ["Each cluster is a free molecule, whose name gives the bond that breaks after a dash, or as atoms 1 and 2 of its SMILES, and one step's rate isn't a film's etch rate. The functionals' values are def2-TZVPD single points by PySCF 2.15.1, in SMD water unless another continuum is named, on B3LYP-D4's structures, which a learned potential proposed, and with B3LYP-D4's vibrations. Any CCSD(T) is Psi4 1.11's DLPNO, with MP2's correction to the basis limit and ωB97M-V's solvation. The separate reactants are the cluster alone, and the etchant with its waters, each at 1 mol/L but for water, which is pure. Every method's barrier is along the path whose top is the lowest found by ωB97M-V, though it may start from a minimum beside that path, and every method's highest free energy is on that same path, which needn't be the lowest by the other methods. These calculations missed their check against measurements. ωB97M-V's barriers are 13 kJ/mol (17%) off on average for molecules in water, and order 49 of 53 clearly different pairs rightly, but its differences are about as far off as the measured ones are large. Against films' etch rates it's 27 kJ/mol (30%) off for Si, Ge and their compounds, and 44 (54%) too low for metals' oxides. It orders only 24 of 35 clear pairs of films rightly, and wrongly makes nitride faster than silica in dilute HF, and Ge slower than Si in H₂O₂.", {"for": ["Sn(OH)₃–OSn(OH)₃", "Ti(OH)₃–OTi(OH)₃", "Zr(OH)₃–OZr(OH)₃", "Hf(OH)₃–OHf(OH)₃"], "about": "A metal starts with at most four neighbours here, fewer than it has in many solids, and so may react far more easily than its film. Its levels include its uptake of water, which is taken to be fast, so they aren't like for like with a nonmetal's. It can take up only the case's own few waters, which it shares with any second metal, so it may still have too few."}], "members": [{"member": "Si(OH)₃–OSi(OH)₃", "note": "Associative.", "ωB97M-V": 74.7, "PBE0-D3(BJ)": 79.2, "r²SCAN-D4": 76.6, "LC-ωPBE-D3(BJ)": 73.6, "ωB97M-V in C-PCM": 72.4}, {"member": "Ge(OH)₃–OGe(OH)₃", "note": "Associative.", "ωB97M-V": 39.0, "PBE0-D3(BJ)": 33.7, "r²SCAN-D4": 24.5, "LC-ωPBE-D3(BJ)": 38.4, "ωB97M-V in C-PCM": 40.3}, {"member": "Sn(OH)₃–OSn(OH)₃", "note": "Binding first. Its record lists a doubt.", "ωB97M-V": 49.4, "PBE0-D3(BJ)": 41.3, "r²SCAN-D4": 47.9, "LC-ωPBE-D3(BJ)": 45.5, "ωB97M-V in C-PCM": 61.2}, {"member": "Ti(OH)₃–OTi(OH)₃", "note": "Binding first.", "ωB97M-V": 51.2, "PBE0-D3(BJ)": 39.0, "r²SCAN-D4": 44.9, "LC-ωPBE-D3(BJ)": 43.1, "ωB97M-V in C-PCM": 58.1}, {"member": "Zr(OH)₃–OZr(OH)₃", "note": "Binding first.", "ωB97M-V": 54.5, "PBE0-D3(BJ)": 51.5, "r²SCAN-D4": 49.5, "LC-ωPBE-D3(BJ)": 55.0, "ωB97M-V in C-PCM": 58.5}, {"member": "Hf(OH)₃–OHf(OH)₃", "note": "Binding first.", "ωB97M-V": 54.5, "PBE0-D3(BJ)": 49.5, "r²SCAN-D4": 48.7, "LC-ωPBE-D3(BJ)": 52.7, "ωB97M-V in C-PCM": 57.5}], "agreement": {"margin": 4.0, "all methods": {"on_each_member's_sign": {"agree": 6, "disagree": 0}, "on_each_pair's_order": {"agree": 9, "disagree": 0, "too_close_to_tell": 6}}, "PBE0-D3(BJ) against ωB97M-V": {"on_each_member's_sign": {"agree": 6, "disagree": 0}, "on_each_pair's_order": {"agree": 11, "disagree": 0, "too_close_to_tell": 4}, "mean_difference": -4.85, "mean_absolute_difference_as_percent_of_the_mean_size": 11.8, "mean_absolute_difference_in_changes_between_members_as_percent_of_their_mean_size": 50.3}, "r²SCAN-D4 against ωB97M-V": {"on_each_member's_sign": {"agree": 6, "disagree": 0}, "on_each_pair's_order": {"agree": 9, "disagree": 0, "too_close_to_tell": 6}, "mean_difference": -5.2, "mean_absolute_difference_as_percent_of_the_mean_size": 10.8, "mean_absolute_difference_in_changes_between_members_as_percent_of_their_mean_size": 49.3}, "LC-ωPBE-D3(BJ) against ωB97M-V": {"on_each_member's_sign": {"agree": 6, "disagree": 0}, "on_each_pair's_order": {"agree": 11, "disagree": 0, "too_close_to_tell": 4}, "mean_difference": -2.5, "mean_absolute_difference_as_percent_of_the_mean_size": 4.9, "mean_absolute_difference_in_changes_between_members_as_percent_of_their_mean_size": 27.2}, "ωB97M-V in C-PCM against ωB97M-V": {"on_each_member's_sign": {"agree": 6, "disagree": 0}, "on_each_pair's_order": {"agree": 9, "disagree": 0, "too_close_to_tell": 6}, "mean_difference": 4.12, "mean_absolute_difference_as_percent_of_the_mean_size": 9.1, "mean_absolute_difference_in_changes_between_members_as_percent_of_their_mean_size": 44.8}}}, {"quantity": "the path's highest free energy above the separate reactants at 25 °C, in kJ/mol", "methods_and_checks": ["Each cluster is a free molecule, whose name gives the bond that breaks after a dash, or as atoms 1 and 2 of its SMILES, and one step's rate isn't a film's etch rate. The functionals' values are def2-TZVPD single points by PySCF 2.15.1, in SMD water unless another continuum is named, on B3LYP-D4's structures, which a learned potential proposed, and with B3LYP-D4's vibrations. Any CCSD(T) is Psi4 1.11's DLPNO, with MP2's correction to the basis limit and ωB97M-V's solvation. The separate reactants are the cluster alone, and the etchant with its waters, each at 1 mol/L but for water, which is pure. Every method's barrier is along the path whose top is the lowest found by ωB97M-V, though it may start from a minimum beside that path, and every method's highest free energy is on that same path, which needn't be the lowest by the other methods. These calculations missed their check against measurements. ωB97M-V's barriers are 13 kJ/mol (17%) off on average for molecules in water, and order 49 of 53 clearly different pairs rightly, but its differences are about as far off as the measured ones are large. Against films' etch rates it's 27 kJ/mol (30%) off for Si, Ge and their compounds, and 44 (54%) too low for metals' oxides. It orders only 24 of 35 clear pairs of films rightly, and wrongly makes nitride faster than silica in dilute HF, and Ge slower than Si in H₂O₂.", {"for": ["Sn(OH)₃–OSn(OH)₃", "Ti(OH)₃–OTi(OH)₃", "Zr(OH)₃–OZr(OH)₃", "Hf(OH)₃–OHf(OH)₃"], "about": "A metal starts with at most four neighbours here, fewer than it has in many solids, and so may react far more easily than its film. Its levels include its uptake of water, which is taken to be fast, so they aren't like for like with a nonmetal's. It can take up only the case's own few waters, which it shares with any second metal, so it may still have too few."}], "members": [{"member": "Si(OH)₃–OSi(OH)₃", "ωB97M-V": 74.7, "PBE0-D3(BJ)": 72.1, "r²SCAN-D4": 67.2, "LC-ωPBE-D3(BJ)": 73.6, "ωB97M-V in C-PCM": 69.2}, {"member": "Ge(OH)₃–OGe(OH)₃", "ωB97M-V": 39.0, "PBE0-D3(BJ)": 30.2, "r²SCAN-D4": 17.6, "LC-ωPBE-D3(BJ)": 38.4, "ωB97M-V in C-PCM": 40.3}, {"member": "Sn(OH)₃–OSn(OH)₃", "ωB97M-V": -67.4, "PBE0-D3(BJ)": -58.1, "r²SCAN-D4": -82.8, "LC-ωPBE-D3(BJ)": -68.5, "ωB97M-V in C-PCM": -65.8}, {"member": "Ti(OH)₃–OTi(OH)₃", "ωB97M-V": 4.7, "PBE0-D3(BJ)": 11.4, "r²SCAN-D4": -1.5, "LC-ωPBE-D3(BJ)": 2.2, "ωB97M-V in C-PCM": 4.8}, {"member": "Zr(OH)₃–OZr(OH)₃", "ωB97M-V": -75.0, "PBE0-D3(BJ)": -63.5, "r²SCAN-D4": -79.7, "LC-ωPBE-D3(BJ)": -77.2, "ωB97M-V in C-PCM": -99.0}, {"member": "Hf(OH)₃–OHf(OH)₃", "ωB97M-V": -94.5, "PBE0-D3(BJ)": -80.1, "r²SCAN-D4": -96.0, "LC-ωPBE-D3(BJ)": -98.9, "ωB97M-V in C-PCM": -116.0}], "agreement": {"margin": 4.0, "all methods": {"on_each_member's_sign": {"agree": 5, "disagree": 0, "too_close_to_tell": 1}, "on_each_pair's_order": {"agree": 14, "disagree": 0, "too_close_to_tell": 1}}, "PBE0-D3(BJ) against ωB97M-V": {"on_each_member's_sign": {"agree": 6, "disagree": 0}, "on_each_pair's_order": {"agree": 15, "disagree": 0}, "mean_difference": 5.08, "mean_absolute_difference_as_percent_of_the_mean_size": 15.0, "mean_absolute_difference_in_changes_between_members_as_percent_of_their_mean_size": 12.8}, "r²SCAN-D4 against ωB97M-V": {"on_each_member's_sign": {"agree": 5, "disagree": 0, "too_close_to_tell": 1}, "on_each_pair's_order": {"agree": 14, "disagree": 0, "too_close_to_tell": 1}, "mean_difference": -9.45, "mean_absolute_difference_as_percent_of_the_mean_size": 16.0, "mean_absolute_difference_in_changes_between_members_as_percent_of_their_mean_size": 10.5}, "LC-ωPBE-D3(BJ) against ωB97M-V": {"on_each_member's_sign": {"agree": 5, "disagree": 0, "too_close_to_tell": 1}, "on_each_pair's_order": {"agree": 15, "disagree": 0}, "mean_difference": -1.98, "mean_absolute_difference_as_percent_of_the_mean_size": 3.3, "mean_absolute_difference_in_changes_between_members_as_percent_of_their_mean_size": 1.9}, "ωB97M-V in C-PCM against ωB97M-V": {"on_each_member's_sign": {"agree": 6, "disagree": 0}, "on_each_pair's_order": {"agree": 15, "disagree": 0}, "mean_difference": -8.0, "mean_absolute_difference_as_percent_of_the_mean_size": 15.2, "mean_absolute_difference_in_changes_between_members_as_percent_of_their_mean_size": 16.0}}}, {"quantity": "the free energy of the whole reaction with the neutral reagent, between separate molecules with no explicit water at 25 °C, in kJ/mol", "methods_and_checks": ["Each cluster is a free molecule, whose name gives the bond that breaks after a dash, or as atoms 1 and 2 of its SMILES, and one step's rate isn't a film's etch rate. The functionals' values are def2-TZVPD single points by PySCF 2.15.1, in SMD water unless another continuum is named, on B3LYP-D4's structures, which a learned potential proposed, and with B3LYP-D4's vibrations. Any CCSD(T) is Psi4 1.11's DLPNO, with MP2's correction to the basis limit and ωB97M-V's solvation. The separate reactants are the cluster alone, and the etchant with its waters, each at 1 mol/L but for water, which is pure.", "Against eight measured equilibria, ωB97M-V's net reactions are 28 kJ/mol (109%) too favourable for the four in which HF replaces a borate's OH, and 6 (47%) off on average for the rest."], "members": [{"member": "Si(OH)₃–OSi(OH)₃", "ωB97M-V": 7.5, "PBE0-D3(BJ)": 7.2, "r²SCAN-D4": 7.6, "LC-ωPBE-D3(BJ)": 7.4, "CCSD(T)": 7.5, "ωB97M-V in C-PCM": 6.6}, {"member": "Ge(OH)₃–OGe(OH)₃", "ωB97M-V": -1.2, "PBE0-D3(BJ)": -1.5, "r²SCAN-D4": -0.5, "LC-ωPBE-D3(BJ)": -1.7, "CCSD(T)": -0.3, "ωB97M-V in C-PCM": 4.0}, {"member": "Sn(OH)₃–OSn(OH)₃", "ωB97M-V": -15.8, "PBE0-D3(BJ)": -16.9, "r²SCAN-D4": -14.6, "LC-ωPBE-D3(BJ)": -17.3, "CCSD(T)": -12.1, "ωB97M-V in C-PCM": -7.7}, {"member": "Ti(OH)₃–OTi(OH)₃", "ωB97M-V": -0.7, "PBE0-D3(BJ)": 0.1, "r²SCAN-D4": 2.4, "LC-ωPBE-D3(BJ)": -2.8, "CCSD(T)": 10.0, "ωB97M-V in C-PCM": 4.9}, {"member": "Zr(OH)₃–OZr(OH)₃", "ωB97M-V": -19.7, "PBE0-D3(BJ)": -18.8, "r²SCAN-D4": -15.9, "LC-ωPBE-D3(BJ)": -23.1, "CCSD(T)": -13.1, "ωB97M-V in C-PCM": -10.2}, {"member": "Hf(OH)₃–OHf(OH)₃", "ωB97M-V": -20.6, "PBE0-D3(BJ)": -20.7, "r²SCAN-D4": -17.9, "LC-ωPBE-D3(BJ)": -24.4, "CCSD(T)": -14.8, "ωB97M-V in C-PCM": -9.7}], "agreement": {"margin": 4.0, "all methods": {"on_each_member's_sign": {"agree": 4, "disagree": 0, "too_close_to_tell": 2}, "on_each_pair's_order": {"agree": 9, "disagree": 0, "too_close_to_tell": 6}}, "PBE0-D3(BJ) against ωB97M-V": {"on_each_member's_sign": {"agree": 4, "disagree": 0, "too_close_to_tell": 2}, "on_each_pair's_order": {"agree": 11, "disagree": 0, "too_close_to_tell": 4}, "mean_difference": -0.0167, "mean_absolute_difference_as_percent_of_the_mean_size": 5.3, "mean_absolute_difference_in_changes_between_members_as_percent_of_their_mean_size": 6.4}, "r²SCAN-D4 against ωB97M-V": {"on_each_member's_sign": {"agree": 4, "disagree": 0, "too_close_to_tell": 2}, "on_each_pair's_order": {"agree": 11, "disagree": 0, "too_close_to_tell": 4}, "mean_difference": 1.93, "mean_absolute_difference_as_percent_of_the_mean_size": 17.7, "mean_absolute_difference_in_changes_between_members_as_percent_of_their_mean_size": 12.8}, "LC-ωPBE-D3(BJ) against ωB97M-V": {"on_each_member's_sign": {"agree": 4, "disagree": 0, "too_close_to_tell": 2}, "on_each_pair's_order": {"agree": 12, "disagree": 0, "too_close_to_tell": 3}, "mean_difference": -1.9, "mean_absolute_difference_as_percent_of_the_mean_size": 17.4, "mean_absolute_difference_in_changes_between_members_as_percent_of_their_mean_size": 13.1}, "CCSD(T) against ωB97M-V": {"on_each_member's_sign": {"agree": 4, "disagree": 0, "too_close_to_tell": 2}, "on_each_pair's_order": {"agree": 10, "disagree": 0, "too_close_to_tell": 5}, "mean_difference": 4.62, "mean_absolute_difference_as_percent_of_the_mean_size": 42.3, "mean_absolute_difference_in_changes_between_members_as_percent_of_their_mean_size": 34.3}, "ωB97M-V in C-PCM against ωB97M-V": {"on_each_member's_sign": {"agree": 4, "disagree": 0, "too_close_to_tell": 2}, "on_each_pair's_order": {"agree": 9, "disagree": 0, "too_close_to_tell": 6}, "mean_difference": 6.4, "mean_absolute_difference_as_percent_of_the_mean_size": 61.4, "mean_absolute_difference_in_changes_between_members_as_percent_of_their_mean_size": 35.1}}}]}